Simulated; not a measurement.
{"film": "amorphous Ga–Zn oxide (Ga:Zn = 1:2)", "defect": "one Cl in place of an O", "method": "Plane-wave PAW DFT in our DFT code, at the one k-point (¼, ¼, ¼) and at the film's own fixed lattice. r²SCAN found the structures, with the middle of a smooth cutoff at 330 eV in the searches and then at 540 eV. HSE06, DD-PBE0 and HISS are single points at those structures, at 510 eV. DD-PBE0 has 1/ε∞ = 0.302 of exact exchange, by the film's calculated ε∞, and HISS is a double range-separated hybrid. An even number of electrons was relaxed without spin, and then tested for a lower magnetic state in r²SCAN, but not in the hybrids. \"HSE06, relaxed\" is no single point, but has each structure converged again in HSE06. At each charge DFT relaxed starting structures about the site. Where a first round of those gave a form of the wanted sort, with an even number of electrons, a learned potential proposed more. The lowest form of that sort was taken, which needn't be the lowest in the cell. Where hops were searched, it then settled, step by step, into any lower minimum that it reaches with its charge kept, either over less than 0.2 eV or, if that minimum is no hop away, by a way no higher than its lowest hop. The film wasn't annealed about it. At +1 it's the ion Cl⁻ at the chosen O's site, or within 2.5 Å of it. At −1, r²SCAN searched for a form that traps two further electrons on metals, of which one lies within 4.2 Å of that site or of the ion. Where there is none, or the level (+1/−1) lies over the conduction edge, it's a shallow donor as far as this search shows, and any such trap is at most metastable. Its starts had the ion at or beside its site, so that form and level are for an ion that has had no time to diffuse away. Parting into a neutral vacancy and a distant ion is often lower, and is estimated apart, where both were calculated. That adds the vacancy's formation energy to that of the added ion that is its cell's lowest in r²SCAN, with no interaction or barrier. Charge 0 wasn't searched, since all three traps of one electron that we tested gave it to the band in a larger cell. A formation energy has the Fermi level at the same method's conduction edge, counts Cl from ½Cl₂ and O from ½O₂ at rest, and has Kumagai and Oba's correction for a charge's images. A level (q/q′) is the Fermi level at which those charges' lowest forms tie. Unless they say otherwise, levels are counted from the same method's conduction edge in the perfect cell, with its atoms at rest, so a positive one is in the band. The valence edge is that cell's highest filled level, and a level under it means that the holes would rather be in the band. Two charges' forms may lie at different places, and what is calculated from both then includes the energy of that move. A site that has no such form, as one that traps nothing, has no value. Two sites that lead to one form count once. Each quantity is over the sites that have it in all the methods shown, if there are at least four, and a method that lacks over a fifth of its sites isn't shown. Any groups are by the metals about the defect's anion, or for a level or a filling about the O that was taken out.", "film's_making": "The film is modelled by 7 cubic, periodic and stoichiometric cells of 156 atoms, with no surface and no hydrogen of their own. A learned potential cooled each from a melt, at 30 K/ps from 1,900 to 700 K, at no pressure. Most compositions were cooled more slowly, but those like this one then tend to crystallise. 1 more of this film's cells was dropped for beginning to crystallise. r²SCAN relaxed the cells to zero pressure, though a cube keeps a shear stress of about 1 GPa, and aged them: it put a vacancy (neutral, and +2) or a proton at each O, or a hydride beside each metal atom, relaxed, undid that and relaxed again, and kept any form that was over 0.04 eV lower with no O–O or metal–metal bond. A wider search can still find lower ones. A sputtered or ALD film isn't made so, and its structure may differ.", "known_errors": {"levels": "At 30 sites of ten such defects in three compositions, r²SCAN's search was repeated with up to twice the starts and other random shakes. Of their 55 forms, 51 kept their energy within 0.05 eV. The other four differed by 0.3 to 0.5 eV (20 to 35% of r²SCAN's mean gap), two each way, so a search can miss a lower form. The two that fell were among the five traps beside F or Cl, so the level (+1/−1) may well be too high, there by 0.15 eV. In cells four times as large, relaxed again in r²SCAN at the lower cutoff and with no new search, 55 formation energies moved by 0.13 eV, and 39 levels by 0.12 (root mean squares; both about 9% of that gap). Those of charged added O, of two holes and of two trapped electrons moved by up to 0.5. At the same structures, 16 r²SCAN levels differed in VASP by 0.04 eV, and 47 formation energies by 0.08 (root mean squares; 3 and 6% of that gap). At 15 sites this defect's formation energy at +1 was higher there, by 0.13 eV (9%) on average, for a reason that we haven't traced. From each method's conduction edge, 27 two-electron levels of added O, and of N, F or Cl in an O's place, lay on average 0.60 eV higher in r²SCAN than in the RPA with G₀W₀'s edge, and 0.42 higher in HSE06 (20 and 14% of G₀W₀'s gap). DD-PBE0's and HISS's differed from the RPA's by 2 and 4% of it (root mean squares)."}, "lab_check": {"levels": "No energy or level of this defect in an amorphous film was compared with a measurement, so those and their trends with composition are unchecked. In crystals, the enthalpies of making ZnCl₂, GaCl₃ and InCl₃ from their metals' oxides and Cl₂, with O₂ given off, were compared with measured ones, at 298 K and with r²SCAN's harmonic modes. HSE06's were 0.06 eV off for each Cl (a root mean square; 25% of these small enthalpies), within our bar of 0.2 eV, r²SCAN's 28%, DD-PBE0's 24% and HISS's 9%. HSE06's changes between metals were off by 12% of the measured changes, within our bar of 50%. None has dispersion, which would lower these open crystals, so errors may cancel there. HSE06's gap of amorphous InGaZnO₄ is 21% under measured ones, and DD-PBE0's and HISS's are 8 to 9% over."}, "density_g/cm³": 5.14, "sites": "7 in 7 cells, each an O that was chosen at random, apart from its cell's others", "of_which_are_in_a_lower_form_of_their_cell,_to_which_the_defect_led,_and_needn't_be_typical": 1, "of_which_had_their_hops_searched,_and_so_could_settle_lower": 7, "mean_gap_eV": {"r²SCAN": 1.52, "HSE06": 2.74, "DD-PBE0": 3.96, "HISS": 3.65, "HSE06, relaxed": 2.77}, "sites_with_a_form_from_r²SCAN's_search,_by_charge": {"+1": 7, "−1": 7}, "sites_with_both_even_charges,_by_the_stablest_at_the_conduction_edge": {"r²SCAN": {"+1": 7}, "HSE06": {"+1": 6, "−1": 1}, "DD-PBE0": {"−1": 5, "+1": 2}, "HISS": {"+1": 4, "−1": 3}, "HSE06, relaxed": {"+1": 5, "−1": 2}}, "the level (+1/−1) from the conduction edge, in eV": {"sites": 7, "mean": {"r²SCAN": 0.52, "HSE06": 0.28, "DD-PBE0": -0.18, "HISS": 0.03, "HSE06, relaxed": 0.27}, "standard_deviation": {"r²SCAN": 0.29, "HSE06": 0.32, "DD-PBE0": 0.32, "HISS": 0.33, "HSE06, relaxed": 0.31}, "least": {"r²SCAN": 0.09, "HSE06": -0.16, "DD-PBE0": -0.6, "HISS": -0.35, "HSE06, relaxed": -0.18}, "most": {"r²SCAN": 0.91, "HSE06": 0.71, "DD-PBE0": 0.26, "HISS": 0.52, "HSE06, relaxed": 0.68}, "note": "At 5 of the 7 the trap is shallow in r²SCAN, and a larger cell may not hold it."}, "the formation energy at charge +1, in eV": {"sites": 7, "mean": {"r²SCAN": 1.49, "HSE06": 1.91, "DD-PBE0": 2.38, "HISS": 2.34, "HSE06, relaxed": 1.92}, "standard_deviation": {"r²SCAN": 0.34, "HSE06": 0.36, "DD-PBE0": 0.4, "HISS": 0.5, "HSE06, relaxed": 0.36}, "least": {"r²SCAN": 1.08, "HSE06": 1.4, "DD-PBE0": 1.81, "HISS": 1.56, "HSE06, relaxed": 1.41}, "most": {"r²SCAN": 1.98, "HSE06": 2.4, "DD-PBE0": 2.9, "HISS": 2.93, "HSE06, relaxed": 2.41}}, "the formation energy at charge −1, in eV": {"sites": 7, "mean": {"r²SCAN": 2.52, "HSE06": 2.48, "DD-PBE0": 2.01, "HISS": 2.4, "HSE06, relaxed": 2.45}, "standard_deviation": {"r²SCAN": 0.78, "HSE06": 0.8, "DD-PBE0": 0.8, "HISS": 0.83, "HSE06, relaxed": 0.79}, "least": {"r²SCAN": 1.34, "HSE06": 1.24, "DD-PBE0": 0.8, "HISS": 1.16, "HSE06, relaxed": 1.21}, "most": {"r²SCAN": 3.7, "HSE06": 3.7, "DD-PBE0": 3.29, "HISS": 3.8, "HSE06, relaxed": 3.66}, "note": "At 5 of the 7 the trap is shallow in r²SCAN, and a larger cell may not hold it."}, "the Fermi level at which the ion at charge +1 would take two electrons and part into a neutral vacancy and a distant ion, from the conduction edge, in eV": {"sites": 5, "mean": {"r²SCAN": 0.3, "HSE06": 0.05, "DD-PBE0": -0.43, "HISS": -0.24, "HSE06, relaxed": 0.03}, "standard_deviation": {"r²SCAN": 0.18, "HSE06": 0.19, "DD-PBE0": 0.19, "HISS": 0.22, "HSE06, relaxed": 0.18}, "least": {"r²SCAN": 0.07, "HSE06": -0.19, "DD-PBE0": -0.7, "HISS": -0.57, "HSE06, relaxed": -0.21}, "most": {"r²SCAN": 0.55, "HSE06": 0.29, "DD-PBE0": -0.2, "HISS": -0.01, "HSE06, relaxed": 0.27}, "note": "Those that have it needn't be typical."}, "the energy of filling the same site's vacancy from ½Cl₂, from charge 0 to +1, with electrons at the conduction edge, in eV": {"sites": 5, "mean": {"r²SCAN": -2.22, "HSE06": -1.66, "DD-PBE0": -1.29, "HISS": -1.62, "HSE06, relaxed": -1.64}, "standard_deviation": {"r²SCAN": 0.16, "HSE06": 0.12, "DD-PBE0": 0.1, "HISS": 0.09, "HSE06, relaxed": 0.12}, "least": {"r²SCAN": -2.45, "HSE06": -1.84, "DD-PBE0": -1.45, "HISS": -1.78, "HSE06, relaxed": -1.82}, "most": {"r²SCAN": -2.02, "HSE06": -1.54, "DD-PBE0": -1.19, "HISS": -1.55, "HSE06, relaxed": -1.52}, "note": "Those that have it needn't be typical."}, "the energy of filling the same site's vacancy from ½Cl₂, from charge +2 to +1, with electrons at the conduction edge, in eV": {"sites": 5, "mean": {"r²SCAN": -2.54, "HSE06": -2.52, "DD-PBE0": -3.17, "HISS": -3.18, "HSE06, relaxed": -2.53}, "standard_deviation": {"r²SCAN": 0.41, "HSE06": 0.44, "DD-PBE0": 0.44, "HISS": 0.45, "HSE06, relaxed": 0.43}, "least": {"r²SCAN": -3.16, "HSE06": -3.17, "DD-PBE0": -3.8, "HISS": -3.87, "HSE06, relaxed": -3.17}, "most": {"r²SCAN": -2.22, "HSE06": -2.16, "DD-PBE0": -2.73, "HISS": -2.67, "HSE06, relaxed": -2.17}, "note": "Those that have it needn't be typical."}}